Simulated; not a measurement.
{"material": "amorphous Sr₀.₉Al₀.₁O₁.₀₅ on InP", "family": "amorphous insulators on silicon, germanium and other cubic channels", "design": {"channel": "InP", "host": "Sr", "guest": "Al", "share": 0.1, "nitrogen": 0}, "what": "one periodic stack of amorphous Sr₀.₉Al₀.₁O₁.₀₅ and InP(001), with two interfaces", "formula": "Al6In48Sr58O79P40", "method": "A stack is periodic, with two abrupt interfaces on InP(001), and has no native oxide, interlayer, hydrogen or fixed charge. Both of the channel's faces end in In. The insulator has just enough extra anions to take the electrons of the faces' cut bonds. The insulator was melted and quenched between the faces by the learned potential PET-MAD, with every mass set to 25 u, under restraints that keep the channel whole, its back bonds free of anions, the anions apart and the film unpolarised. Then r²SCAN relaxed it for up to about eight steps at one k-point, with the channel's inner planes held, and lined up the two sides by the potentials at their atoms. The insulator's edges are medians over 6 cells of the glass alone, which PET-MAD quenched and r²SCAN relaxed. They are from PBE0 with 1/ε∞ of exact exchange, in one snapshot of PET-MAD's zero-point and 300 K vibrations. The channel's edges are HSE06's at r²SCAN's lattice, with the valence edge raised as spin–orbit coupling raises r²SCAN's. The code is our DFT code, but for the channel's lattice and spin–orbit shift and the glass's ε∞, which are VASP's.", "check_against_measurements": {"summary": "This method failed its check, against internal photoemission from one group on 12 channels and photoemission from seven groups on silicon. Between channels, a change in the insulator's conduction edge over the channel's valence edge was 0.68 eV off (root mean square), where 0.5 was allowed and predicting no change gives 0.70. A change of insulator was 0.69 eV off for electrons, against 0.64, and 0.87 for holes, against 0.92. Without silica, both were about twice as far off as predicting no change. Against internal photoemission, the conduction edges of insulators other than silica lay 0.5 eV too low on silicon, on average, and 0.5 eV too high on germanium. Barriers for holes were 0.7 eV too high on average, and Al₂O₃'s and HfO₂'s on silicon 0.9 to 2.3 eV too high. Nine of the alloy channels weren't compared, SiGe among them. The channel's gap, which the barrier for electrons subtracts, is unchecked, as are the density, the permittivity and the bonds.", "properties": {}}, "caveats": ["The potential feels no long-range field, and it sets where the ions near the interface end up, and so the interface's dipole. Melting eight pairs again in r²SCAN moved their mean barriers by up to 0.7 eV, and the standard errors leave that out.", "A stack has a gap if r²SCAN gives it over 0.3 eV at its one k-point. The others are averaged in, and the mean is unsound if they are the majority.", "By our own rule, a cell is partly crystallised if its cations' strongest Bragg peak is over half a perfect crystal's. Glassy ones have 0.15 to 0.4 of it, and some lie between.", "The hybrid's gaps of these glasses can miss those of real films by about 2 eV either way. Silica's is 9.9 eV against a measured 8.9 (Afanas'ev and Stesmans, 2000)."], "this_stack": {"electron_barrier_ev": 2.197, "hole_barrier_ev": 0.984, "r2scan_gap_at_one_k_point_ev": 1.502}, "mean_of_all_stacks": {"electron_barrier_ev": 1.925, "hole_barrier_ev": 1.256, "percent_with_a_gap": 100.0}, "partly_crystallised": false, "strongest_bragg_peak_of_the_cations": 0.197, "mean_atom_of_the_channel_faces": {"bonds_to_insulator_anions": 2.0, "bonds_to_insulator_cations": 0.0, "bonds_along_the_face": 0.0, "share_with_under_four_bonds": 0.062}, "largest_force_left_ev_angstrom": 0.05, "quench_ps": 13.8, "structure_from_learned_potential": {"lattice_angstrom": [[11.81, 0.0, 0.0], [0.0, 11.81, 0.0], [0.0, 0.0, 35.897]], "sites_fractional": [["In", 0.034, 0.0388, 0.4109], ["In", 0.2651, 0.2542, 0.4076], ["In", 0.0077, 0.5099, 0.4082], ["In", 0.2336, 0.7565, 0.4079], ["In", 0.4548, 0.9619, 0.4213], ["In", 0.7811, 0.2773, 0.4089], ["In", 0.5048, 0.486, 0.4098], ["In", 0.7101, 0.7239, 0.4126], ["P", 0.1319, 0.3787, 0.3696], ["P", 0.3837, 0.1145, 0.3723], ["P", 0.1173, 0.8857, 0.3682], ["P", 0.3736, 0.6239, 0.3735], ["P", 0.6317, 0.3714, 0.3682], ["P", 0.8779, 0.1255, 0.3709], ["P", 0.6079, 0.874, 0.3744], ["P", 0.8682, 0.6316, 0.3721], ["In", 0.0021, 0.2523, 0.3288], ["In", 0.2535, 0.0032, 0.3286], ["In", 0.9958, 0.751, 0.3291], ["In", 0.2539, 0.5036, 0.3286], ["In", 0.5003, 0.2454, 0.3294], ["In", 0.7441, 0.9952, 0.331], ["In", 0.4973, 0.7489, 0.3296], ["In", 0.7523, 0.5033, 0.3285], ["P", 0.125, 0.125, 0.2879], ["P", 0.375, 0.375, 0.2879], ["P", 0.125, 0.625, 0.2879], ["P", 0.375, 0.875, 0.2879], ["P", 0.625, 0.125, 0.2879], ["P", 0.875, 0.375, 0.2879], ["P", 0.625, 0.625, 0.2879], ["P", 0.875, 0.875, 0.2879], ["In", 0.0, 0.0, 0.2467], ["In", 0.25, 0.25, 0.2467], ["In", 0.0, 0.5, 0.2467], ["In", 0.25, 0.75, 0.2467], ["In", 0.5, 0.0, 0.2467], ["In", 0.75, 0.25, 0.2467], ["In", 0.5, 0.5, 0.2467], ["In", 0.75, 0.75, 0.2467], ["P", 0.125, 0.375, 0.2056], ["P", 0.375, 0.125, 0.2056], ["P", 0.125, 0.875, 0.2056], ["P", 0.375, 0.625, 0.2056], ["P", 0.625, 0.375, 0.2056], ["P", 0.875, 0.125, 0.2056], ["P", 0.625, 0.875, 0.2056], ["P", 0.875, 0.625, 0.2056], ["In", 0.0, 0.25, 0.1645], ["In", 0.25, 0.0, 0.1645], ["In", 0.0, 0.75, 0.1645], ["In", 0.25, 0.5, 0.1645], ["In", 0.5, 0.25, 0.1645], ["In", 0.75, 0.0, 0.1645], ["In", 0.5, 0.75, 0.1645], ["In", 0.75, 0.5, 0.1645], ["P", 0.125, 0.125, 0.1234], ["P", 0.375, 0.375, 0.1234], ["P", 0.125, 0.625, 0.1234], ["P", 0.375, 0.875, 0.1234], ["P", 0.625, 0.125, 0.1234], ["P", 0.875, 0.375, 0.1234], ["P", 0.625, 0.625, 0.1234], ["P", 0.875, 0.875, 0.1234], ["In", 0.0025, 0.0008, 0.0798], ["In", 0.2501, 0.248, 0.0818], ["In", 0.0012, 0.4962, 0.0832], ["In", 0.2515, 0.7552, 0.0795], ["In", 0.5023, 0.9959, 0.0817], ["In", 0.7581, 0.2402, 0.0825], ["In", 0.5013, 0.4999, 0.0838], ["In", 0.7543, 0.7453, 0.0826], ["P", 0.1038, 0.3549, 0.0416], ["P", 0.3947, 0.1386, 0.0412], ["P", 0.1344, 0.887, 0.0341], ["P", 0.388, 0.6262, 0.0396], ["P", 0.6258, 0.3681, 0.0461], ["P", 0.8837, 0.1289, 0.0358], ["P", 0.6184, 0.8508, 0.0384], ["P", 0.8822, 0.6235, 0.0409], ["In", 0.9909, 0.2771, 0.9798], ["In", 0.2785, 0.0267, 0.9971], ["In", 0.0217, 0.7282, 0.9998], ["In", 0.2375, 0.4942, 0.0147], ["In", 0.4936, 0.2858, 0.9969], ["In", 0.7416, 0.9954, 0.0089], ["In", 0.5469, 0.6923, 0.992], ["In", 0.7593, 0.4795, 0.0068], ["Sr", 0.7811, 0.7963, 0.6635], ["Sr", 0.5064, 0.9465, 0.8248], ["O", 0.9245, 0.4752, 0.8846], ["O", 0.557, 0.7287, 0.7657], ["Sr", 0.0347, 0.282, 0.8837], ["Sr", 0.2646, 0.5189, 0.4637], ["O", 0.8565, 0.6176, 0.5011], ["O", 0.1551, 0.8701, 0.6156], ["O", 0.2546, 0.6221, 0.6163], ["Sr", 0.1969, 0.4534, 0.7536], ["O", 0.4438, 0.3227, 0.8194], ["Sr", 0.6934, 0.4703, 0.6278], ["O", 0.8805, 0.1685, 0.6892], ["O", 0.3991, 0.0165, 0.7711], ["O", 0.4786, 0.0604, 0.8779], ["O", 0.3173, 0.8707, 0.4423], ["Sr", 0.6135, 0.5871, 0.7137], ["Sr", 0.7543, 0.7827, 0.787], ["Sr", 0.2751, 0.43, 0.8509], ["O", 0.4604, 0.1559, 0.5446], ["O", 0.9561, 0.0154, 0.7883], ["O", 0.7434, 0.0422, 0.5291], ["O", 0.4795, 0.7063, 0.9378], ["Sr", 0.2654, 0.7678, 0.9449], ["Sr", 0.5132, 0.5337, 0.808], ["O", 0.7584, 0.8138, 0.4588], ["Sr", 0.7207, 0.2385, 0.5453], ["Sr", 0.2872, 0.0743, 0.8997], ["Sr", 0.8079, 0.0466, 0.7421], ["Sr", 0.8819, 0.7381, 0.8805], ["Sr", 0.8084, 0.3422, 0.7217], ["O", 0.8311, 0.8381, 0.73], ["O", 0.6208, 0.5879, 0.4392], ["Sr", 0.3131, 0.1819, 0.7971], ["Sr", 0.7526, 0.0235, 0.4631], ["Sr", 0.7004, 0.1338, 0.6618], ["Sr", 0.5176, 0.2594, 0.8806], ["O", 0.3682, 0.9395, 0.9586], ["O", 0.8945, 0.6568, 0.8144], ["Sr", 0.2396, 0.0554, 0.597], ["Sr", 0.4224, 0.4926, 0.9326], ["Sr", 0.8563, 0.8875, 0.5501], ["Sr", 0.5455, 0.9732, 0.5337], ["Sr", 0.4754, 0.8909, 0.644], ["Sr", 0.6674, 0.6798, 0.5026], ["O", 0.3868, 0.3643, 0.4348], ["Sr", 0.2617, 0.3509, 0.5447], ["O", 0.8388, 0.2501, 0.785], ["O", 0.1522, 0.1491, 0.4374], ["Al", 0.2468, 0.2932, 0.9497], ["O", 0.0893, 0.8205, 0.5201], ["O", 0.7133, 0.2368, 0.4597], ["Sr", 0.5082, 0.2381, 0.4811], ["Sr", 0.5426, 0.9251, 0.9243], ["O", 0.3148, 0.5839, 0.8051], ["O", 0.5375, 0.5344, 0.8794], ["O", 0.1072, 0.0407, 0.7186], ["Sr", 0.8163, 0.0786, 0.8366], ["Sr", 0.4869, 0.231, 0.6053], ["O", 0.6956, 0.0194, 0.9565], ["O", 0.566, 0.3104, 0.9463], ["O", 0.9117, 0.9392, 0.8748], ["Sr", 0.334, 0.7608, 0.7617], ["O", 0.7858, 0.536, 0.6835], ["O", 0.6389, 0.5573, 0.9733], ["O", 0.7029, 0.6934, 0.8992], ["O", 0.1576, 0.6208, 0.9847], ["O", 0.6128, 0.4312, 0.7575], ["Sr", 0.4346, 0.5549, 0.6236], ["Sr", 0.0333, 0.1973, 0.7687], ["O", 0.6699, 0.8073, 0.5546], ["O", 0.0142, 0.7772, 0.6712], ["O", 0.6895, 0.2696, 0.6111], ["O", 0.216, 0.1512, 0.9612], ["Sr", 0.024, 0.2637, 0.4831], ["O", 0.9066, 0.8808, 0.6133], ["O", 0.8455, 0.3796, 0.969], ["Sr", 0.2145, 0.7303, 0.674], ["O", 0.4351, 0.4053, 0.5811], ["O", 0.1373, 0.1583, 0.5376], ["O", 0.3344, 0.372, 0.9824], ["O", 0.5958, 0.7048, 0.6299], ["O", 0.4428, 0.8197, 0.5783], ["Sr", 0.094, 0.639, 0.8026], ["O", 0.3676, 0.8458, 0.6997], ["Sr", 0.0669, 0.5514, 0.9264], ["O", 0.3185, 0.3062, 0.9072], ["O", 0.1131, 0.4287, 0.5861], ["Sr", 0.9986, 0.5283, 0.5378], ["Sr", 0.1099, 0.2992, 0.6801], ["Sr", 0.0048, 0.0228, 0.6614], ["Al", 0.025, 0.7931, 0.6218], ["Sr", 0.2965, 0.74, 0.8565], ["O", 0.908, 0.3829, 0.433], ["Sr", 0.2366, 0.7523, 0.5654], ["O", 0.3777, 0.5053, 0.5148], ["O", 0.6295, 0.178, 0.7246], ["Sr", 0.7709, 0.4379, 0.482], ["O", 0.5343, 0.0287, 0.4663], ["O", 0.251, 0.59, 0.8993], ["O", 0.5594, 0.5977, 0.5622], ["Sr", 0.0862, 0.9617, 0.8373], ["Sr", 0.483, 0.3171, 0.7166], ["O", 0.9729, 0.9873, 0.4616], ["O", 0.0339, 0.6555, 0.6002], ["O", 0.2744, 0.2717, 0.733], ["Sr", 0.752, 0.2031, 0.9352], ["O", 0.4949, 0.7834, 0.8655], ["Sr", 0.5572, 0.9368, 0.7346], ["Sr", 0.1587, 0.9955, 0.4934], ["Sr", 0.9674, 0.7634, 0.4686], ["O", 0.9901, 0.755, 0.9444], ["O", 0.9559, 0.1682, 0.9357], ["O", 0.1831, 0.8171, 0.805], ["O", 0.6492, 0.944, 0.6742], ["Al", 0.5701, 0.7358, 0.5818], ["Al", 0.1277, 0.543, 0.6173], ["Sr", 0.0375, 0.868, 0.745], ["O", 0.1882, 0.893, 0.8964], ["O", 0.114, 0.3606, 0.9453], ["Sr", 0.301, 0.0548, 0.7072], ["O", 0.5303, 0.4478, 0.67], ["O", 0.0076, 0.3927, 0.7324], ["O", 0.8923, 0.3425, 0.531], ["O", 0.1095, 0.1627, 0.6301], ["Al", 0.5591, 0.6787, 0.8929], ["O", 0.1314, 0.4229, 0.4967], ["O", 0.162, 0.153, 0.8455], ["Sr", 0.0076, 0.9639, 0.9304], ["Sr", 0.7338, 0.4817, 0.9113], ["Sr", 0.8957, 0.4435, 0.8183], ["O", 0.393, 0.083, 0.6428], ["Sr", 0.9765, 0.5857, 0.7016], ["O", 0.1502, 0.6617, 0.7376], ["Al", 0.4963, 0.4749, 0.5419], ["Sr", 0.01, 0.2522, 0.5806], ["O", 0.1159, 0.4996, 0.6636], ["O", 0.6005, 0.3961, 0.5181], ["Sr", 0.6341, 0.2463, 0.7911], ["O", 0.1133, 0.6407, 0.4329], ["O", 0.101, 0.4143, 0.8154], ["O", 0.7243, 0.2541, 0.87], ["O", 0.6791, 0.9898, 0.795]]}, "structure_after_r2scan": {"lattice_angstrom": [[11.81, 0.0, 0.0], [0.0, 11.81, 0.0], [0.0, 0.0, 35.897]], "sites_fractional": [["In", 0.0395, 0.0467, 0.4114], ["In", 0.2675, 0.2614, 0.4088], ["In", 0.0143, 0.5135, 0.4117], ["In", 0.2364, 0.7626, 0.4071], ["In", 0.4602, 0.966, 0.4213], ["In", 0.7864, 0.2831, 0.4088], ["In", 0.5082, 0.4904, 0.4099], ["In", 0.7138, 0.7272, 0.4133], ["P", 0.1322, 0.382, 0.3701], ["P", 0.3841, 0.1187, 0.3728], ["P", 0.1172, 0.8902, 0.368], ["P", 0.3747, 0.6262, 0.373], ["P", 0.6333, 0.3738, 0.3681], ["P", 0.8806, 0.1286, 0.3708], ["P", 0.61, 0.8752, 0.374], ["P", 0.8721, 0.6319, 0.3731], ["In", 0.0044, 0.2548, 0.3291], ["In", 0.2555, 0.0055, 0.329], ["In", 0.9965, 0.7517, 0.3297], ["In", 0.2546, 0.5044, 0.3289], ["In", 0.5015, 0.2467, 0.3297], ["In", 0.7458, 0.9965, 0.3315], ["In", 0.499, 0.7501, 0.3297], ["In", 0.7551, 0.506, 0.3291], ["P", 0.125, 0.125, 0.2879], ["P", 0.375, 0.375, 0.2879], ["P", 0.125, 0.625, 0.2879], ["P", 0.375, 0.875, 0.2879], ["P", 0.625, 0.125, 0.2879], ["P", 0.875, 0.375, 0.2879], ["P", 0.625, 0.625, 0.2879], ["P", 0.875, 0.875, 0.2879], ["In", 0.0, 0.0, 0.2467], ["In", 0.25, 0.25, 0.2467], ["In", 0.0, 0.5, 0.2467], ["In", 0.25, 0.75, 0.2467], ["In", 0.5, 0.0, 0.2467], ["In", 0.75, 0.25, 0.2467], ["In", 0.5, 0.5, 0.2467], ["In", 0.75, 0.75, 0.2467], ["P", 0.125, 0.375, 0.2056], ["P", 0.375, 0.125, 0.2056], ["P", 0.125, 0.875, 0.2056], ["P", 0.375, 0.625, 0.2056], ["P", 0.625, 0.375, 0.2056], ["P", 0.875, 0.125, 0.2056], ["P", 0.625, 0.875, 0.2056], ["P", 0.875, 0.625, 0.2056], ["In", 0.0, 0.25, 0.1645], ["In", 0.25, 0.0, 0.1645], ["In", 0.0, 0.75, 0.1645], ["In", 0.25, 0.5, 0.1645], ["In", 0.5, 0.25, 0.1645], ["In", 0.75, 0.0, 0.1645], ["In", 0.5, 0.75, 0.1645], ["In", 0.75, 0.5, 0.1645], ["P", 0.125, 0.125, 0.1234], ["P", 0.375, 0.375, 0.1234], ["P", 0.125, 0.625, 0.1234], ["P", 0.375, 0.875, 0.1234], ["P", 0.625, 0.125, 0.1234], ["P", 0.875, 0.375, 0.1234], ["P", 0.625, 0.625, 0.1234], ["P", 0.875, 0.875, 0.1234], ["In", 0.0007, 0.002, 0.0795], ["In", 0.2466, 0.2512, 0.082], ["In", 0.0, 0.4963, 0.0828], ["In", 0.2508, 0.7546, 0.0793], ["In", 0.5008, 0.9971, 0.0821], ["In", 0.757, 0.2419, 0.082], ["In", 0.5002, 0.5009, 0.0833], ["In", 0.7532, 0.7461, 0.0827], ["P", 0.0973, 0.3506, 0.0418], ["P", 0.3882, 0.1366, 0.0422], ["P", 0.1298, 0.8852, 0.035], ["P", 0.3834, 0.6245, 0.0393], ["P", 0.6222, 0.3668, 0.0457], ["P", 0.8832, 0.132, 0.0345], ["P", 0.617, 0.8543, 0.0393], ["P", 0.8738, 0.619, 0.0409], ["In", 0.9854, 0.2728, 0.9755], ["In", 0.2659, 0.0299, 0.9979], ["In", 0.0129, 0.726, 0.0009], ["In", 0.229, 0.4921, 0.0151], ["In", 0.4838, 0.2815, 0.9987], ["In", 0.7381, 0.9985, 0.0082], ["In", 0.5447, 0.6988, 0.9936], ["In", 0.7507, 0.4781, 0.004], ["Sr", 0.7752, 0.8198, 0.6636], ["Sr", 0.5155, 0.9493, 0.8237], ["O", 0.9242, 0.4952, 0.8805], ["O", 0.5698, 0.7674, 0.7716], ["Sr", 0.0679, 0.3023, 0.8774], ["Sr", 0.2745, 0.5336, 0.4638], ["O", 0.8586, 0.6252, 0.4981], ["O", 0.1547, 0.8759, 0.6172], ["O", 0.2448, 0.6245, 0.6266], ["Sr", 0.2062, 0.4547, 0.7587], ["O", 0.4444, 0.3157, 0.8201], ["Sr", 0.6937, 0.4937, 0.6332], ["O", 0.8903, 0.1984, 0.6956], ["O", 0.4025, 0.0106, 0.7703], ["O", 0.4514, 0.0564, 0.8771], ["O", 0.3227, 0.8736, 0.4414], ["Sr", 0.6209, 0.6156, 0.7184], ["Sr", 0.7793, 0.8309, 0.7916], ["Sr", 0.3134, 0.4569, 0.8513], ["O", 0.5086, 0.1673, 0.5442], ["O", 0.9466, 0.0126, 0.7892], ["O", 0.7537, 0.048, 0.5288], ["O", 0.485, 0.7196, 0.9392], ["Sr", 0.2478, 0.7731, 0.9475], ["Sr", 0.5386, 0.5974, 0.8114], ["O", 0.7588, 0.8204, 0.4588], ["Sr", 0.7178, 0.2446, 0.5483], ["Sr", 0.2649, 0.0717, 0.9016], ["Sr", 0.803, 0.0822, 0.7468], ["Sr", 0.8836, 0.723, 0.878], ["Sr", 0.8071, 0.3699, 0.7293], ["O", 0.8157, 0.8772, 0.7288], ["O", 0.6227, 0.5924, 0.439], ["Sr", 0.3179, 0.1724, 0.8001], ["Sr", 0.7596, 0.0301, 0.4635], ["Sr", 0.7062, 0.1702, 0.6666], ["Sr", 0.4975, 0.2527, 0.883], ["O", 0.3529, 0.9483, 0.9574], ["O", 0.9162, 0.6849, 0.81], ["Sr", 0.2177, 0.0669, 0.5997], ["Sr", 0.423, 0.5037, 0.938], ["Sr", 0.8613, 0.8928, 0.5519], ["Sr", 0.5578, 0.9766, 0.5335], ["Sr", 0.4779, 0.9148, 0.6415], ["Sr", 0.6685, 0.6836, 0.5037], ["O", 0.3896, 0.3715, 0.4355], ["Sr", 0.2624, 0.3663, 0.5426], ["O", 0.854, 0.2647, 0.7922], ["O", 0.1551, 0.1565, 0.4387], ["Al", 0.2378, 0.2972, 0.9505], ["O", 0.0925, 0.8274, 0.5211], ["O", 0.7201, 0.2415, 0.4594], ["Sr", 0.5201, 0.2438, 0.4809], ["Sr", 0.5287, 0.9317, 0.9242], ["O", 0.3343, 0.6112, 0.8065], ["O", 0.5158, 0.5395, 0.8812], ["O", 0.1083, 0.0425, 0.7189], ["Sr", 0.8225, 0.1001, 0.8413], ["Sr", 0.4875, 0.2383, 0.6056], ["O", 0.6971, 0.0149, 0.9548], ["O", 0.5531, 0.2993, 0.9479], ["O", 0.891, 0.9292, 0.8727], ["Sr", 0.3406, 0.793, 0.7626], ["O", 0.7868, 0.5516, 0.6893], ["O", 0.6249, 0.5575, 0.9736], ["O", 0.7041, 0.6703, 0.8943], ["O", 0.1498, 0.6209, 0.9864], ["O", 0.6282, 0.4665, 0.7656], ["Sr", 0.4311, 0.5621, 0.6267], ["Sr", 0.0436, 0.1893, 0.7743], ["O", 0.6745, 0.8107, 0.556], ["O", 0.012, 0.7884, 0.6733], ["O", 0.6885, 0.2924, 0.6138], ["O", 0.2012, 0.1581, 0.964], ["Sr", 0.0241, 0.2698, 0.4854], ["O", 0.9072, 0.8916, 0.6151], ["O", 0.8379, 0.3784, 0.9666], ["Sr", 0.2213, 0.7632, 0.6758], ["O", 0.4314, 0.4127, 0.5815], ["O", 0.1413, 0.1744, 0.5398], ["O", 0.3286, 0.372, 0.9826], ["O", 0.6031, 0.7159, 0.6323], ["O", 0.4446, 0.8176, 0.5795], ["Sr", 0.115, 0.6543, 0.8007], ["O", 0.3845, 0.8671, 0.6989], ["Sr", 0.0667, 0.5564, 0.9256], ["O", 0.2951, 0.3039, 0.9055], ["O", 0.1257, 0.4539, 0.5802], ["Sr", 0.0043, 0.5451, 0.5347], ["Sr", 0.0802, 0.2951, 0.6866], ["Sr", 0.9892, 0.0316, 0.665], ["Al", 0.0234, 0.8018, 0.6239], ["Sr", 0.3016, 0.7563, 0.8599], ["O", 0.9115, 0.3863, 0.4338], ["Sr", 0.2356, 0.7528, 0.5692], ["O", 0.3812, 0.5258, 0.5168], ["O", 0.6406, 0.2209, 0.7289], ["Sr", 0.7742, 0.4423, 0.4831], ["O", 0.5388, 0.0332, 0.466], ["O", 0.256, 0.6048, 0.9038], ["O", 0.5682, 0.5998, 0.566], ["Sr", 0.0721, 0.9546, 0.8385], ["Sr", 0.4878, 0.3492, 0.7281], ["O", 0.9785, 0.9928, 0.4615], ["O", 0.0325, 0.6678, 0.6002], ["O", 0.2703, 0.2711, 0.7391], ["Sr", 0.7432, 0.2055, 0.9354], ["O", 0.5043, 0.786, 0.8662], ["Sr", 0.5666, 0.9475, 0.7333], ["Sr", 0.1588, 0.0032, 0.4956], ["Sr", 0.9701, 0.7736, 0.4682], ["O", 0.9846, 0.7531, 0.9456], ["O", 0.9499, 0.1708, 0.9298], ["O", 0.194, 0.8311, 0.8078], ["O", 0.6482, 0.9789, 0.6706], ["Al", 0.5751, 0.7399, 0.5841], ["Al", 0.1175, 0.5492, 0.6179], ["Sr", 0.0268, 0.8739, 0.7435], ["O", 0.167, 0.8936, 0.899], ["O", 0.1078, 0.3696, 0.9476], ["Sr", 0.3035, 0.0722, 0.7074], ["O", 0.5279, 0.4754, 0.6777], ["O", 0.0113, 0.4226, 0.7429], ["O", 0.8955, 0.3562, 0.532], ["O", 0.0875, 0.1713, 0.6328], ["Al", 0.5589, 0.6792, 0.8951], ["O", 0.1326, 0.4341, 0.492], ["O", 0.1429, 0.1483, 0.8401], ["Sr", 0.9781, 0.9592, 0.9292], ["Sr", 0.7351, 0.4685, 0.9046], ["Sr", 0.9228, 0.4632, 0.8123], ["O", 0.3777, 0.0964, 0.6401], ["Sr", 0.9841, 0.5935, 0.7013], ["O", 0.1621, 0.6777, 0.736], ["Al", 0.4987, 0.4844, 0.5437], ["Sr", 0.0107, 0.2861, 0.5854], ["O", 0.064, 0.4732, 0.6555], ["O", 0.6004, 0.4085, 0.5174], ["Sr", 0.6431, 0.2769, 0.8009], ["O", 0.1171, 0.6495, 0.4331], ["O", 0.1273, 0.4304, 0.8223], ["O", 0.7023, 0.2635, 0.8725], ["O", 0.6815, 0.0276, 0.7995]]}, "definitions": "The barrier for holes is the channel's valence edge less the insulator's, and that for electrons is the insulator's conduction edge less the channel's. By our own rule, the glass's valence edge passes over one filled level for every 20 anions, which in oxides usually puts it 0.2 to 0.7 eV under the highest, and with nitrogen can put it further. Its conduction edge passes over up to as many empty levels that are spread over fewer than ten atoms.", "run_times": ["r²SCAN and HSE06 on the channel's crystal in our DFT code (8 atoms): 28 s on 16 vCPUs (AMD EPYC).", "melt, quench and vibrations of the glass with PET-MAD, 6 runs (113 atoms): 2,340 to 8,472 s each on 4 vCPUs (AMD EPYC).", "r²SCAN relaxation of the glass in our DFT code, 6 runs (113 atoms): 171 to 384 s each on 16 vCPUs (AMD EPYC, Intel Xeon).", "levels of the glass in our DFT code, once with HSE06 and twice with dielectric-dependent PBE0, 6 runs (113 atoms): 332 to 645 s each on 16 vCPUs (AMD EPYC, Intel Xeon).", "melt and quench of the insulator on the channel with PET-MAD, 10 runs (231 atoms): 539 to 2,672 s each on 16 vCPUs (AMD EPYC, Intel Xeon).", "r²SCAN relaxation of the stack in our DFT code, 10 runs (231 atoms): 239 to 479 s each on 16 vCPUs (AMD EPYC, Intel Xeon)."]}